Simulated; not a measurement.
{"material": "amorphous As₃₁Ge₁₆Se₅₃", "family": "infrared chalcogenide glasses", "design": {"base": "Se", "second": "As", "second_percent": 31, "third": "Ge", "third_percent": 16, "fourth": null, "fourth_percent": 0}, "nominal_atomic_percent": {"As": 31.0, "Ge": 16.0, "Se": 53.0}, "method": "One cell of this glass, which learned potentials quenched from the melt and DFT then relaxed. One cell's values scatter about the glass's. The melts were cooled under a load, which was chosen to bring six trial glasses near their measured densities. So fast a quench leaves more disorder than a real glass has, and the composition may really crystallise or unmix. VASP then calculated the cells in r²SCAN+rVV10 at one k-point, without spin. A cell counts as relaxed if no force is over 0.15 eV/Å. A learned potential proposes how the ions follow a strain or a field, and directions in which it slides are pinned. That can leave one cell's modulus a fifth too high. The moduli are Voigt's averages, an upper bound. Neighbours are counted within 0.4 Å of the sum of their covalent radii but not across four-membered rings, and their means are over the atoms. The mean bond length averages each kind of bond's median. The formation energy is from the elements' crystals and molecules, whose runs had their own cutoff and k-meshes, with no correction. The electrons' responses are plain r²SCAN's. The spectrum is of independent electrons on a finer mesh, with the empty bands raised by HSE06's shift. Tauc's line is fitted where α is 100,000 to 400,000 per cm. The index is at 1550 nm, from that spectrum alone. The index leaves out the defects' absorption, below the Tauc gap or under 0.25 eV in r²SCAN. A nearly gapless cell's index can be a fifth from the others'.", "check_against_measurements": {"summary": "Against measurements on chalcogenide films and glasses, this method's mean error, and its root-mean-square error in a change, were: density 3% low and 4% (32 cases, and 1 with no value); Young's modulus 14% low and 20% (32 cases); index 7% high and 11% (18 cases); dielectric constant κ 4% high and 24% (8 cases, and 2 with no value); Tauc gap 22% low and 29% (27 cases). Over amorphous materials of all sorts, they were 1% high and 2% for 50 bond lengths, and 1% high and 13% for 53 coordination numbers. Between like materials the Tauc gap did no better than predicting no change. There were too few cases to judge dielectric constant κ. No formation energy or thermal conductivity was compared.", "properties": {"density": {"bar": "met", "least_change_taken_as_resolved": "10%"}, "Young's modulus": {"bar": "missed, with an error in a change of 20%, against a bar of 13% and 44% for predicting no change", "least_change_taken_as_resolved": "22%"}, "refractive index": {"bar": "missed, with an error in a change of 11%, against a bar of 3.5% and 22% for predicting no change", "least_change_taken_as_resolved": "13%"}, "mean bond length": {"bar": "missed, with an error in a change of 2.7% among films, against a bar of 2% and 22% for predicting no change", "least_change_taken_as_resolved": "4%"}, "mean coordination number": {"bar": "missed, with an error in a change of 13% (15% among films), against a bar of 10% and 69% for predicting no change", "least_change_taken_as_resolved": "17%"}}, "failed": {"Tauc gap, between like materials": "an error in a change of 29%, against a bar of 9% and 24% for predicting no change"}}, "atoms_in_the_cell": {"As": 30, "Ge": 16, "Se": 52}, "density_g_per_cm3": 4.402, "youngs_modulus_gpa": 18.195, "mean_coordination": 2.633, "mean_bond_length_angstrom": 2.419, "formation_energy_ev_per_atom": -0.095, "static_dielectric_constant": 10.63, "refractive_index": 2.798, "tauc_gap_ev": 1.582, "bulk_modulus_gpa": 15.622, "shear_modulus_gpa": 6.966, "electronic_dielectric_constant": 7.434, "hse06_gap_between_levels_at_gamma_ev": 1.63, "failures": [], "structure_from_the_learned_potential": {"cubic_cell_side_angstrom": 14.121, "positions_angstrom": {"As": [[3.381, 8.989, 9.637], [3.415, 3.302, 5.569], [10.937, 12.435, 1.795], [10.434, 10.999, 8.704], [9.273, 0.99, 1.04], [10.388, 0.333, 3.172], [11.945, 10.621, 11.68], [2.352, 2.48, 10.763], [8.003, 6.679, 6.379], [1.905, 2.439, 7.477], [9.889, 10.255, 13.032], [13.594, 10.097, 7.373], [5.378, 3.85, 11.346], [14.006, 0.39, 4.945], [6.877, 0.083, 8.114], [12.214, 12.123, 7.35], [12.012, 3.159, 12.274], [6.928, 7.035, 2.268], [2.375, 0.345, 12.073], [2.779, 7.238, 4.152], [1.593, 10.371, 12.609], [3.015, 6.488, 1.784], [9.725, 8.673, 3.82], [6.055, 4.815, 3.087], [1.006, 7.061, 13.233], [1.035, 9.247, 10.42], [10.659, 4.472, 5.217], [8.665, 9.111, 11.172], [11.38, 3.515, 7.485], [10.837, 13.721, 13.78]], "Ge": [[4.047, 13.588, 0.785], [12.777, 1.104, 13.53], [12.818, 10.674, 4.039], [12.552, 1.484, 3.174], [6.063, 11.111, 9.815], [1.564, 6.619, 7.505], [4.383, 10.701, 0.413], [14.091, 5.38, 10.103], [9.193, 2.427, 7.219], [5.811, 12.094, 3.415], [4.895, 6.147, 4.835], [8.427, 5.191, 9.367], [8.556, 7.375, 12.912], [8.741, 3.205, 12.766], [6.52, 12.162, 6.628], [3.433, 0.048, 5.557]], "Se": [[5.183, 1.621, 5.637], [2.368, 0.072, 7.656], [7.127, 7.032, 8.714], [3.742, 11.37, 9.502], [1.283, 5.742, 5.279], [4.296, 11.864, 5.424], [1.992, 0.545, 3.735], [14.024, 1.75, 1.317], [2.748, 8.665, 7.306], [3.199, 4.114, 12.395], [5.925, 10.092, 2.139], [12.108, 8.449, 3.453], [2.647, 11.834, 1.58], [4.603, 2.071, 9.943], [10.361, 8.143, 0.085], [7.061, 13.203, 10.272], [10.129, 1.97, 11.28], [0.531, 11.267, 9.197], [13.426, 3.064, 10.302], [9.88, 3.317, 0.723], [3.56, 9.017, 13.094], [10.533, 5.556, 8.418], [4.658, 4.914, 6.855], [2.326, 5.549, 9.522], [9.294, 5.36, 11.712], [10.709, 12.421, 10.648], [3.053, 1.414, 0.003], [8.715, 3.023, 4.973], [6.508, 2.523, 13.067], [11.069, 11.724, 5.267], [12.21, 3.84, 3.512], [9.204, 0.053, 7.488], [4.099, 4.337, 1.832], [7.829, 12.142, 4.641], [9.159, 6.412, 3.022], [9.739, 8.331, 6.237], [0.828, 5.722, 1.137], [6.396, 9.659, 11.634], [13.136, 6.434, 12.028], [6.297, 8.003, 5.303], [6.598, 6.616, 13.971], [11.623, 9.155, 9.774], [0.116, 9.123, 14.073], [13.28, 12.05, 2.149], [13.375, 6.511, 8.115], [14.044, 2.449, 6.143], [6.973, 10.192, 7.824], [0.03, 13.863, 12.124], [7.472, 3.132, 8.761], [5.287, 12.462, 13.245], [5.568, 0.118, 2.475], [0.689, 10.652, 5.297]]}}, "structure_relaxed_by_dft": {"cubic_cell_side_angstrom": 14.153, "positions_angstrom": {"As": [[3.198, 8.942, 9.697], [3.515, 3.226, 5.537], [11.101, 12.523, 1.79], [10.245, 11.171, 8.669], [9.405, 1.088, 1.101], [10.52, 0.344, 3.214], [11.768, 10.995, 11.727], [2.43, 2.787, 10.963], [8.243, 6.409, 6.66], [2.142, 2.296, 7.494], [9.602, 10.701, 12.96], [13.486, 10.198, 7.458], [5.522, 4.256, 11.589], [14.152, 0.409, 4.945], [6.665, 13.957, 7.741], [12.067, 12.198, 7.271], [12.124, 3.226, 12.377], [7.149, 7.058, 2.407], [2.536, 0.563, 12.147], [2.877, 7.292, 4.317], [1.479, 10.459, 12.58], [2.98, 6.73, 1.882], [9.907, 8.543, 3.978], [6.082, 4.847, 3.065], [0.928, 7.144, 13.305], [0.844, 9.306, 10.433], [10.685, 4.41, 5.341], [8.643, 9.141, 11.24], [11.177, 3.201, 7.538], [10.976, 13.845, 13.833]], "Ge": [[4.25, 13.657, 0.687], [12.929, 1.169, 13.583], [12.899, 10.65, 4.045], [12.661, 1.563, 3.216], [5.957, 10.969, 9.753], [1.327, 6.681, 7.527], [4.353, 10.751, 0.17], [13.995, 5.41, 10.127], [9.026, 2.179, 6.97], [5.873, 11.804, 3.204], [4.999, 6.117, 4.899], [8.015, 4.651, 9.793], [8.643, 7.605, 13.181], [8.921, 3.64, 13.06], [6.403, 11.776, 6.479], [3.549, 14.102, 5.308]], "Se": [[5.276, 1.553, 5.269], [2.651, 14.118, 7.503], [7.254, 6.828, 8.805], [3.624, 11.309, 9.599], [1.332, 5.749, 5.313], [4.252, 11.733, 5.1], [2.03, 0.584, 3.613], [14.123, 1.891, 1.353], [2.547, 8.715, 7.359], [3.198, 4.375, 12.607], [5.87, 9.899, 1.804], [12.287, 8.404, 3.485], [2.731, 11.961, 1.431], [4.713, 2.441, 10.188], [10.086, 8.885, 0.395], [6.956, 13.095, 9.97], [10.086, 2.17, 11.563], [0.426, 11.373, 9.252], [13.418, 3.078, 10.347], [10.101, 3.379, 0.971], [3.421, 9.047, 13.005], [10.228, 5.068, 8.691], [4.755, 4.817, 6.871], [2.175, 5.642, 9.526], [9.74, 5.713, 12.237], [10.577, 12.718, 10.512], [3.312, 1.539, 0.056], [8.811, 2.996, 4.719], [6.681, 2.919, 13.272], [11.033, 11.615, 5.165], [12.339, 3.889, 3.684], [8.959, 13.925, 6.976], [4.153, 4.613, 1.726], [7.778, 11.499, 4.531], [9.429, 6.354, 2.926], [9.998, 8.083, 6.388], [0.792, 5.938, 1.281], [6.318, 9.559, 11.607], [13.109, 6.479, 12.092], [6.639, 7.794, 5.306], [6.609, 6.842, 14.097], [11.524, 9.425, 9.85], [0.006, 9.246, 14.058], [13.42, 12.086, 2.191], [13.166, 6.427, 8.114], [0.101, 2.443, 6.216], [6.559, 9.817, 7.761], [0.279, 13.888, 12.406], [7.319, 2.69, 8.458], [5.328, 12.503, 13.071], [5.961, 13.978, 2.326], [0.654, 10.72, 5.415]]}}, "run_times": ["melt and quench on a learned NEP in LAMMPS, and an anneal on PET-MAD-S 1.6, 6 runs (98 to 102 atoms): 1,260 to 1,332 s each on 4 vCPUs (AMD EPYC).", "r²SCAN+rVV10 relaxation in VASP, 6 runs (98 to 102 atoms): 461 to 2,038 s each on 16 vCPUs (AMD EPYC, Intel Xeon).", "r²SCAN response to a field in VASP, 4 runs (98 to 102 atoms): 2,029 to 3,194 s each on 16 vCPUs (AMD EPYC).", "r²SCAN+rVV10 force constants in VASP, 4 runs (98 to 102 atoms): 377 to 1,519 s each on 16 vCPUs (AMD EPYC, Intel Xeon).", "r²SCAN+rVV10 elastic constants in VASP, 6 runs (98 to 102 atoms): 748 to 1,019 s each on 16 vCPUs (AMD EPYC, Intel Xeon).", "HSE06 levels in VASP, 4 runs (98 to 102 atoms): 144 to 287 s each on 16 vCPUs (AMD EPYC, Intel Xeon).", "r²SCAN optical spectrum in VASP, 4 runs (98 to 102 atoms): 433 to 695 s each on 16 vCPUs (AMD EPYC)."]}